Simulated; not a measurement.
{"formula": "Mg8Pt2Ge", "space_group": "C2/m", "property": "orbital make-up of the electronic states", "method": {"name": "r²SCAN, with Löwdin's projections of the states", "program": "our DFT code", "known_error": "In our tests on 61 crystals, our DFT code and VASP agreed within 0.05 eV on a centre and 1 point on a share nine times in ten, but another choice of orbitals often changes a share by 10 to 60% of itself, and typically moves a centre by 0.1 eV, or by 0.3 for an early metal's d and 0.7 for a metal's p."}, "notes": ["Our DFT code projects the states on free atoms' orbitals, made orthogonal by Löwdin's method, and our own script averages over energy, so counts and shares are approximate.", "A shell's centre is the mean energy of the middle 80% of its filled states, over all its element's atoms, and its marks are the means around their 10% and 90% points. Its count includes its share of the bonds, so a formally empty shell has one too.", "Energies are from the Fermi level, and states are counted down to −12 eV, or −17 for Ge 4s and Ge 4p. A shell may have gaps between its marks, so its centre is a mean and needn't be a level. Weight in a distant band can pull a mark far out, and the centre too.", "Densities of states are of both spins, and are converged to about 5%, except beside narrow peaks and in dips. Those at the Fermi level are averaged over about 0.1 eV, so beside a steep edge they take in its tail.", "These states are calculated without spin–orbit coupling, which would split Pt 5d."], "caution": "Some of these results are doubtful; see the notes after them.", "values": {"filled_shells": {"Pt 5d": {"electrons_per_atom": 9.5, "centre_eV": -3.52, "lower_mark_eV": -4.2, "upper_mark_eV": -2.6}, "Ge 4s": {"electrons_per_atom": 1.8, "centre_eV": -8.6, "lower_mark_eV": -9.6, "upper_mark_eV": -3.8}, "Ge 4p": {"electrons_per_atom": 4.4, "centre_eV": -2.67, "lower_mark_eV": -4.9, "upper_mark_eV": -0.9}}, "states_at_the_fermi_level_per_eV_per_atom": 0.3, "mean_states_per_eV_per_atom_in_ranges_from_the_fermi_level": {"−1.5 to 0 eV": 0.32, "−0.3 to 0 eV": 0.32, "0 to 0.3 eV": 0.31, "0 to 1.5 eV": 0.3}, "shares_at_the_fermi_level_percent": {"Ge 4p": 11, "Pt 5d": 7, "Ge 4s": 1, "the rest": 81}, "states_at_the_fermi_level_per_eV_per_atom_of_its_element": {"Pt 5d": 0.11, "Ge 4s": 0.029, "Ge 4p": 0.36}}, "structure": {"cell": {"a": 15.86, "b": 4.429, "c": 6.488, "beta": 112.28}, "sites": [["Mg", "4i", 0.1039, 0, 0.449], ["Mg", "4i", 0.1723, 0, 0.9455], ["Mg", "4i", 0.2977, 0, 0.7025], ["Mg", "4i", 0.4753, 0, 0.2365], ["Pt", "4i", 0.3241, 0, 0.3209], ["Ge", "2a", 0, 0, 0]], "relaxed_in": "r²SCAN", "starting_structure": "a calculated one from the Alexandria database"}, "ground_state": {"method": "r²SCAN", "program": "our DFT code", "energy_above_hull_meV_per_atom": 53, "magnetic_order": "none"}, "notes_on_the_results": {"notes": ["Within 1.5 eV of the Fermi level the density of states, per eV and atom and averaged over about 0.1 eV, is highest (0.39) at −1.25 eV. Within 1.5 eV of the Fermi level it is lowest (0.24) at +1.10 eV.", "The rest of the states lies in shells that aren't named, such as most elements' outer s, or in no orbital, as between the atoms. At the Fermi level it is so large that the named shells are a poor description. Most metals' empty p shells aren't projected on, so their neighbours' counts and shares take in part of that weight."]}, "run_times": {"this_property": ["Our DFT code, r²SCAN single point with density of states (11 atoms, 486 k-points, 2,816-point k-mesh for the density of states): 51 s on 16 vCPUs (AMD EPYC)."]}}